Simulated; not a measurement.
{"formula": "Ca5Ge3H", "space_group": "I4/mcm", "property": "magnetic moments under pressure", "method": {"name": "r²SCAN, from cells of slightly less and more volume with the shape and atoms relaxed, at 0 K", "program": "dft", "known_error": "In our tests of r²SCAN on three strongly magnetic metals, the net moment's fall with pressure was within 12% of the measured one in two of them, but three times too small in YFe₂, and in 29 crystals whose d ln m/d ln V was 1 or more, another meta-GGA found no magnetic order in half, and typically differed by a factor of two in the rest."}, "caution": "The crystal's structure or ground state is in some doubt; see the notes after the results.", "values": {"log_moment_slope_with_log_volume": 0.37, "hydrostatic_bulk_modulus_GPa": 45.3}, "structure": {"cell": {"a": 7.691, "c": 14.551}, "sites": [["Ca", "4c", 0, 0, 0], ["Ca", "16l", 0.1667, 0.6667, 0.1498], ["Ge", "4a", 0, 0, 0.25], ["Ge", "8h", 0.3839, 0.8839, 0], ["H", "4b", 0, 0.5, 0.25]], "relaxed_in": "r²SCAN", "starting_structure": "a calculated one from the Materials Project"}, "ground_state": {"method": "r²SCAN", "program": "dft", "energy_above_hull_meV_per_atom": 0, "magnetic_order": "ferromagnetic"}, "notes_on_the_results": {"notes": ["With 2% less and more volume (steps of 0.02 in ln V), and the shape and atoms relaxed, in the same magnetic order, the pressure changes by +0.94 and −0.87 GPa, which is a bulk modulus of 45.3 GPa. Each 1% of volume changes a by 0.30% and c by 0.41%.", "The integral of the spin density's size, which is 0.11 μB per atom, changes by −0.76% when squeezed and by +0.73% when stretched, so d ln m/d ln V is 0.37. The net moment changes by −0.007 and +0.006 μB per formula unit.", "The remaining notes are on the crystal's structure and ground state.", "DFT often gives a metal weak moments that the real one lacks, so this one's may not be real."]}, "run_times": {"this_property": ["r²SCAN relaxation in a fixed cell, 7 runs (18 atoms, 200 k-points, spin-polarised): from 24 s (2 steps) to 36 s (3 steps) on 16 vCPUs (AMD EPYC), summing to 3.4 min."]}}